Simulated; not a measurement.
{"formula": "YBiFe2O6", "space_group": "R3", "property": "Bader charges", "method": {"name": "r²SCAN+U (U = 2.5 eV on Fe), with Bader's analysis of the density", "program": "our DFT code", "known_error": "In our tests on over 100 crystals, our DFT code's and VASP's mean charges of an element differed by 0.01 e in the median, and by about 0.3 e at most, in perchlorates, where our DFT code's match a calculation with all the electrons."}, "notes": ["A Bader charge is not an oxidation state: in a salt it's usually smaller, and in an alloy it also counts how the atoms share the space.", "Our own script averages the atoms' charges, and gives any maximum of the density on a bond between two like atoms of a non-metal or metalloid to those atoms.", "The values leave out spin–orbit coupling.", "The remaining notes are on the crystal's structure and ground state.", "In our tests on oxides, the gap in r²SCAN with a U missed measured ones by 0.5 eV on average, and was about as often too wide as too narrow.", "With spin–orbit coupling a gap in r²SCAN+U is usually too narrow, so it needn't be nearer the real one than the gap without.", "r²SCAN+U can choose the wrong magnetic order, or give one to a crystal that really has none."], "structure": {"cell": {"a": 5.507, "c": 13.753}, "sites": [["Y", "3a", 0, 0, 0], ["Bi", "3a", 0, 0, 0.5004], ["Fe", "3a", 0, 0, 0.224], ["Fe", "3a", 0, 0, 0.7265], ["O", "9b", 0.076, 0.3515, 0.292], ["O", "9b", 0.0971, 0.7487, 0.7939]], "relaxed_in": "r²SCAN+U (U = 2.5 eV on Fe)", "starting_structure": "a calculated one from the Open Quantum Materials Database"}, "values": {"mean_charges_e": {"Y": 2.25, "Bi": 1.96, "Fe": 1.89, "O": -1.33}, "mean_basin_volumes_Å3": {"Y": 12.8, "Bi": 17.0, "Fe": 7.6, "O": 12.6}}, "ground_state": {"method": "r²SCAN+U", "program": "our DFT code", "energy_above_hull_meV_per_atom": 41, "magnetic_order": "ferrimagnetic"}, "notes_on_the_results": {"notes": ["The remaining notes are on the crystal's structure and ground state.", "Its opposed Fe moments are equal, as in an antiferromagnet, and it counts as ferrimagnetic only because no symmetry relates their sites."]}, "run_times": {"this_property": ["Our DFT code, r²SCAN+U single point with Bader charges (10 atoms, 7×7×7 k-mesh, spin-polarised): 66 s on 4 vCPUs (AMD EPYC)."]}}